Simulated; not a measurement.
{"formula": "Cs3Tm3PaS8", "space_group": "R-3m", "property": "magnetic ground state among collinear orders", "method": {"name": "r²SCAN+rVV10", "program": "our DFT code", "known_error": "On compounds of Ce, Yb and the actinides in our tests, it told rightly whether a magnet has a net moment or is an antiferromagnet in 29 of 41, and gave moments to 30 of 43 that have no magnetic order. Its competing phases and elements may have used any of our builds. Put on one zero, their energies agreed within 0.13 meV per atom in nine of ten, but about one magnetic run in fifty ended in another state."}, "notes": ["The moments are spins alone, and a site's is that within a sphere whose radius is about 0.4 of its atom's shortest bond.", "The values with spin–orbit coupling rest on a further run, with no atom moved and the spins started along c. All the others leave it out. That run, and the one without it on the same k-points, are VASP's in r²SCAN, since our DFT code can't add it with our PAW files that hold 4f electrons in the core. VASP's hold them there too.", "Few compounds of Pa have been made, so a missing competing phase is likelier than usual.", "Tm is calculated as trivalent, with its 4f electrons held in the core, so their moment and levels are left out. Its PAW file is pslibrary's, regenerated with an added f projector that was set by agreement with VASP.", "Tm's empty 4f level may really lie below the conduction band, and narrow the gap.", "A partly filled 5f shell has several states in r²SCAN, and a calculation can end in one that is up to 0.1 eV per atom above the lowest, with another gap and another ranking of the magnetic orders.", "The moments on protactinium are the spins alone, without the orbital moment, which opposes the spin and is usually as large or larger. The real moments on protactinium, and their order, may be quite different, or they may vanish.", "r²SCAN puts the filled 5f levels of protactinium too high and the empty ones too low, so the real gap may be much wider than r²SCAN's.", "The ground state's values with spin–orbit coupling are our DFT code's without it, plus the changes that VASP finds in r²SCAN, since our DFT code can't add it with our PAW files that hold 4f electrons in the core.", "The nearest spins form triangles, whose three spins can't all be opposed. So a non-collinear order, which this search leaves out, may be lower."], "caution": "Some of these results are doubtful; see the notes after them.", "structure": {"cell": {"a": 7.969, "c": 24.347}, "sites": [["Cs", "9d", 0.5, 0, 0.5], ["Tm", "9e", 0.5, 0, 0], ["Pa", "3a", 0, 0, 0], ["S", "6c", 0, 0, 0.2741], ["S", "18h", 0.1652, 0.8348, 0.6068]], "relaxed_in": "r²SCAN+rVV10", "starting_structure": "a calculated one from the Alexandria database"}, "values": {"magnetic_order_without_4f_moments": "antiferromagnetic", "kind_of_order_is_decided_in_this_method": false, "net_moment_without_4f_moments_μB_per_formula_unit": 0.0, "site_moments_without_4f_moments_μB": {"Pa": [0.91, -0.91]}, "with_spin_orbit": {"sizes_of_spin_moments_without_4f_moments_μB": {"Pa": 0.88}}, "without_it_on_the_same_k_points": {"sizes_of_spin_moments_without_4f_moments_μB": {"Pa": 0.92}}, "list_of_orders": [{"order": "the ground state's order (spins opposed in 2/3 of the Pa–Pa pairs at 7.97 Å and 2/3 at 9.33 Å)", "energy_meV_per_magnetic_atom": -0.4}, {"order": "spins opposed in 2/3 of the Pa–Pa pairs at 7.97 Å and 1/3 at 9.33 Å", "energy_meV_per_magnetic_atom": -0.4}, {"order": "spins opposed in none of the Pa–Pa pairs at 7.97 Å and all at 9.33 Å", "energy_meV_per_magnetic_atom": -0.1}, {"order": "parallel spins", "energy_meV_per_magnetic_atom": 0}]}, "ground_state": {"method": "r²SCAN+rVV10", "program": "our DFT code", "energy_above_hull_meV_per_atom": 2}, "notes_on_the_results": {"notes": ["By their coarse meshes of k-points, the list's energies can be several meV off.", "The magnetic order is undecided, since the lowest states are too close to rank with confidence. One of them has a net moment of 1.0 μB per formula unit, and the values are for another. Spins are opposed in 2/3 of the Pa–Pa pairs at 7.97 Å and in 2/3 at 9.33 Å. The spins form alternating (012) layers, 6.0 Å apart. With its spins parallel, the net moment is 1.00 μB per formula unit, which counts the spin outside the spheres too. The spins lie 8.0 Å or more apart and hardly couple, so they would be paramagnetic at all but the lowest temperatures.", "This is the lowest state found from five collinear starts. The list's distances and energies, per Pa, are from rougher runs with fewer k-points, on the structure relaxed from parallel spins. With the full k-points, and relaxed only where that promised a gain, this state lies 0.4 meV per Pa below parallel spins. Relaxing this order promised next to no gain, so its structure is the one to which the parallel start relaxed. The gap depends on the order: in r²SCAN+rVV10 and on the same k-points, another state, with a net moment of 1.0 μB per formula unit, has a gap that is 0.06 eV narrower. The list leaves out the state without moments, which lies at +472.", "The ground state's band edges weren't searched for again with spin–orbit coupling, so its gap with that may be too wide."]}}